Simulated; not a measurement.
{"formula": "AgCuTiTe3", "space_group": "C2/m", "property": "Seebeck coefficient against doping and temperature", "of": {"carriers": "electrons"}, "method": {"name": "Boltzmann equation at a constant relaxation time, on r²SCAN's bands with spin–orbit coupling and without rVV10", "program": "The DFT code and BoltzTraP2 26.3.1", "known_error": "In our tests on six undoped semimetals at 300 K, it had the wrong sign in four, and missed the measured coefficients by 9 to 177 μV/K. In later tests with the DFT code on ScAs and WSi₂, whose bands overlap by over 1 eV, it had the right signs, and missed their small coefficients by up to 7 μV/K. In our tests on 18 doped crystals with gaps under 1 eV in r²SCAN, it missed 76 measured coefficients by 24 μV/K in the median, and nine in ten by under 100. Our checks add no k-points between the lines that a note describes, so a value can occasionally be off by several times what they show, above all where many bands cross near an edge, as in a supercell."}, "notes": ["The undoped values hang on the gap, and the coefficient above all on the assumption that electrons and holes have the same relaxation time.", "Each mass is that of one parabolic band with as many electrons and the same conductivity or Seebeck coefficient. Those are of the electrons alone, and count the undoped crystal's own among them.", "The values without an axis are for grains of all orientations side by side. In so low a symmetry the axes are the conductivity's principal ones, which are found anew at each doping and temperature.", "While one sign of carrier conducts, the coefficient depends on how the relaxation time changes with energy, and not on its length. The second set of values has scattering in proportion to the density of states, which in doped crystals missed measurements by more, nearly always falling short, and sometimes had the wrong sign.", "Doping only moves the Fermi level in the static crystal's bands, which is crude at 10²¹ per cm³. Phonon drag and polarons are left out, and whether the crystal can be so doped or so heated isn't calculated.", "The remaining notes are on the crystal's structure and ground state.", "r²SCAN+rVV10 puts Cu's and Ag's filled d levels too high, so such a compound's gap is typically 0.6 to 1.1 eV too narrow, and can close."], "caution": "Some of these results are doubtful; see the notes after them.", "values": {"net_doping_per_cm3": [1e+18, 1e+19, 1e+20, 1e+21], "seebeck_coefficient_microvolt_per_K": {"300 K": [65, -110, -196, -27], "600 K": [40, 24, -103, -61], "900 K": [40, 35, -12, -85]}, "seebeck_coefficient_with_scattering_by_density_of_states_microvolt_per_K": {"300 K": [124, -22, -172, -10], "600 K": [56, 46, -62, -27], "900 K": [34, 31, 1, -38]}, "seebeck_coefficient_by_axis_microvolt_per_K": {"best conducting": {"300 K": [-5, -165, -194, -24], "600 K": [0, -16, -128, -51], "900 K": [31, 26, -22, -70]}, "second": {"300 K": [180, -73, -206, -25], "600 K": [100, 80, -115, -66], "900 K": [59, 52, -20, -98]}, "third": {"300 K": [72, 32, -178, -45], "600 K": [51, 48, 14, -95], "900 K": [38, 37, 34, -115]}}, "conductivity_over_relaxation_time_1e18_per_ohm_m_s": {"300 K": [0.5, 0.52, 2.5, 21], "600 K": [3.2, 3.2, 3.7, 18], "900 K": [6.8, 6.8, 6.8, 15]}, "conductivity_over_relaxation_time_by_axis_1e18_per_ohm_m_s": {"best conducting": {"300 K": [0.78, 0.9, 4.8, 37], "600 K": [5.0, 5.0, 6.4, 31], "900 K": [11, 11, 11, 26]}, "second": {"300 K": [0.45, 0.41, 2.1, 19], "600 K": [2.9, 2.9, 3.1, 16], "900 K": [5.8, 5.8, 5.6, 14]}, "third": {"300 K": [0.26, 0.25, 0.74, 6.8], "600 K": [1.8, 1.7, 1.6, 6.4], "900 K": [3.8, 3.8, 3.6, 6.3]}}, "undoped_seebeck_coefficient_microvolt_per_K": {"300 K": 85, "600 K": 41, "900 K": 40}, "undoped_seebeck_coefficient_with_scattering_by_density_of_states_microvolt_per_K": {"300 K": 138, "600 K": 58, "900 K": 34}, "undoped_seebeck_coefficient_by_axis_microvolt_per_K": {"best conducting": {"300 K": 17, "600 K": 2, "900 K": 31}, "second": {"300 K": 199, "600 K": 102, "900 K": 59}, "third": {"300 K": 82, "600 K": 52, "900 K": 38}}, "undoped_conductivity_over_relaxation_time_1e18_per_ohm_m_s": {"300 K": 0.51, "600 K": 3.2, "900 K": 6.8}, "undoped_conductivity_over_relaxation_time_by_axis_1e18_per_ohm_m_s": {"best conducting": {"300 K": 0.78, "600 K": 5.0, "900 K": 11}, "second": {"300 K": 0.47, "600 K": 3.0, "900 K": 5.8}, "third": {"300 K": 0.27, "600 K": 1.8, "900 K": 3.8}}, "undoped_carriers_of_each_sign_per_cm3": {"300 K": 7.1e+18, "600 K": 5.6e+19, "900 K": 1.5e+20}, "fermi_level_above_the_conduction_band_bottom_eV": {"300 K": [-0.06, -0.04, 0.02, 0.18], "600 K": [-0.07, -0.06, -0.02, 0.17], "900 K": [-0.07, -0.06, -0.04, 0.14]}, "conductivity_mass_in_electron_masses": {"300 K": [1.1, 1.1, 1.1, 1.4], "600 K": [1.2, 1.2, 1.2, 1.6], "900 K": [1.5, 1.5, 1.5, 1.9]}, "seebeck_mass_in_electron_masses": {"300 K": [2.1, 2.1, 2.1, 0.89], "600 K": [1.7, 1.7, 1.6, 1.1], "900 K": [1.4, 1.4, 1.4, 1.2]}, "highest_power_factor_over_relaxation_time_1e10_W_per_m_K2_s": {"300 K": 11, "600 K": 14, "900 K": 12}, "doping_at_that_power_factor_per_cm3": {"300 K": 2e+20, "600 K": 4e+20, "900 K": 8e+20}, "seebeck_coefficient_at_that_power_factor_microvolt_per_K": {"300 K": -154, "600 K": -127, "900 K": -94}, "gap_of_these_bands_eV": 0.11}, "structure": {"cell": {"a": 20.489, "b": 4.057, "c": 7.108, "beta": 94.46}, "sites": [["Ag", "4i", 0.0394, 0, 0.172], ["Cu", "4i", 0.283, 0, 0.5709], ["Ti", "4i", 0.3513, 0, 0.9276], ["Te", "4i", 0.0981, 0, 0.8376], ["Te", "4i", 0.2461, 0, 0.2107], ["Te", "4i", 0.4094, 0, 0.606]], "relaxed_in": "r²SCAN+rVV10", "starting_structure": "a calculated one, made by putting other elements into a structure from the Materials Project or the Crystallography Open Database and relaxing it with the learned potential PET-OMat"}, "ground_state": {"method": "r²SCAN+rVV10", "program": "dft", "energy_above_hull_meV_per_atom": 37, "magnetic_order": "none"}, "notes_on_the_results": {"notes": ["The undoped crystal's own electrons and holes change the coefficient by 10 μV/K or more up to 10¹⁹ per cm³ at 300 K, up to 10²⁰ at 600 K and up to 10²¹ at 900 K, and the second set's often at heavier doping and lower temperature too. Those values, of which some even have their sign reversed, hang on the gap, and on giving electrons and holes the same relaxation time. r²SCAN usually makes a gap too narrow. HSE06 gives these bands a gap of 0.46 eV.", "The bands have a gap of 0.11 eV, against a gap of 0.15 eV without spin–orbit coupling. A narrow gap or an overlap can change much with the method, and these results with it.", "Within 0.3 eV of their bottom, the conduction bands have minima at a point near k = (0.29, 0, 0.27) (2 valleys) and at a point near k = (0.99, 0.34, −0.5) (2 valleys, 0.28 eV higher). Here k is in the reciprocal axes of the conventional cell. Valleys with a barrier of under 15 meV between them count as one. Where two bands cross, the interpolation can make the crossing look like a valley.", "The sums count the calculated bands' states within 1.2 eV of the band edges, with BoltzTraP2's limit on the Fermi function's argument (fd._FD_XMAX) set to 60. For the second set, our script finds the mean squared velocity at each energy in bins of 0.005 meV, on up to eight randomly shifted k-meshes.", "BoltzTraP2 interpolated the bands from 1,512 k-points that symmetry leaves distinct, and misses further points near the edges by about 1 meV. The crystal's lattice planes lie up to 10.2 Å apart, so each k-point near a band edge was put on a line of 16 across the zone, at right angles to those planes. As a check, the sums were repeated with lines of half as many, and with a Fourier series that is smoother from one line to the next, and on a coarser mesh of the interpolated bands, each time with other random shifts. That changes the given tables of Seebeck coefficients and conductivities by 2% or less, with a coefficient's size taken as at least 86 μV/K and at most 500.", "The highest power factor is sought among the dopings of 10¹⁷ to 10²¹ per cm³ that give the coefficient the carriers' own sign, and leave the Fermi level within 0.5 eV of the gap. At 900 K its coefficient is under 100 μV/K in size, so the carriers' own conduction of heat would leave a poor thermoelectric."]}, "run_times": {"this_property": ["r²SCAN single point, 2 runs (12 atoms): 17 s (36 k-points) and 23 s (144 k-points) on 4 vCPUs.", "r²SCAN single point with band energies, 5 runs (12 atoms, 100 k-points): from 22 s (bands at 55 k-points) to 38 s (bands at 131 k-points) on 4 vCPUs, summing to 2.5 min.", "r²SCAN+SOC single point with band energies, 5 runs (12 atoms, 60 k-points): from 14 s (bands at 14 k-points) to 2.0 min (bands at 113 k-points) on 16 vCPUs, summing to 4.8 min.", "r²SCAN+SOC single point with band energies, 6 runs (12 atoms, 60 k-points, bands at 189 k-points): 79 s to 4.8 min each on 16 vCPUs (Intel Xeon), summing to 19 min.", "BoltzTraP2, band interpolation and Boltzmann transport, 4 runs (12 atoms, 13 bands): from 45 s to 95 s (both of those: 1,512 irreducible k-points) on 4 vCPUs (AMD EPYC), summing to 4.5 min.", "BoltzTraP2, band interpolation and search for valleys (12 atoms, 13 bands, 384 irreducible k-points): 14 s on 4 vCPUs (AMD EPYC).", "Together these used 6.8 vCPU-hours."]}}